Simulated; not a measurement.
{"formula": "Li3Ag3CuF8", "space_group": "C2/m", "property": "relaxed structure and formation energy", "method": {"name": "r²SCAN+U (U = 3 eV on Cu)", "program": "dft", "known_error": "On oxides, oxysalts and halides of mono- and divalent Cu in our tests, each left out of the fit of its elements' energies, it missed measured formation enthalpies by 0.02 eV per atom on average. Its competing phases and elements may have used any of our builds. Put on one zero, their energies agreed within 0.13 meV per atom in nine of ten, but about one magnetic run in fifty ended in another state."}, "notes": ["The hull is built from a list of measured and predicted phases of these elements, in the same method. Most of those were relaxed by a learned potential and then loosely by DFT, which in a few left the potential's cell as it was.", "The energies of the metals with a U, and of O₂, F₂ and Cl₂, each have a shift that is fitted to measured formation enthalpies.", "A label such as Li1 counts that element's sites, in the structure's order.", "The formation energy is relative to bcc Li, fcc Ag, Cu's fitted energy and F₂'s fitted energy.", "Our list of phases has no other structure of this formula, so none was compared.", "In our tests on five chlorides and bromides, the gap in r²SCAN with a U was up to 1.5 eV too narrow. We have tested no fluoride, whose gap may be several eV too narrow.", "r²SCAN+U can choose the wrong magnetic order, or give one to a crystal that really has none.", "Where Cu is beyond divalent, the gap and the moments can be false: r²SCAN with a U gave both to LaCuO₃, whose films are paramagnetic metals (Wang et al., arXiv:2504.07369, 2025)."], "caution": "Some of these results are doubtful; see the notes after them.", "structure": {"cell": {"a": 10.126, "b": 6, "c": 7.058, "beta": 124.35}, "sites": [["Li", "2a", 0, 0, 0], ["Li", "4e", 0.25, 0.25, 0], ["Ag", "2d", 0, 0.5, 0.5], ["Ag", "4f", 0.25, 0.25, 0.5], ["Cu", "2b", 0, 0.5, 0], ["F", "4i", 0.2419, 0, 0.1825], ["F", "4i", 0.2747, 0, 0.8183], ["F", "8j", 0.0091, 0.244, 0.8088]], "relaxed_in": "r²SCAN+U (U = 3 eV on Cu)", "before_relaxation": {"source": "a calculated one from the Alexandria database", "space_group": "C2/m", "cell": {"a": 10.325, "b": 6.175, "c": 7.491, "beta": 126.92}, "sites": [["Li", "2a", 0, 0, 0], ["Li", "4e", 0.25, 0.25, 0], ["Ag", "2d", 0, 0.5, 0.5], ["Ag", "4f", 0.25, 0.25, 0.5], ["Cu", "2b", 0, 0.5, 0], ["F", "4i", 0.2522, 0, 0.1815], ["F", "4i", 0.2709, 0, 0.8221], ["F", "8j", 0.0023, 0.24, 0.8134]]}}, "values": {"formation_energy_eV_per_atom": -2.086, "energy_above_hull_meV_per_atom": 39, "band_gap_eV": 2.19, "gap_is_direct": true, "least_direct_gap_eV": 2.19, "density_g_per_cm3": 5.25, "volume_Å3_per_atom": 11.8, "magnetic_order": "ferromagnetic", "kind_of_order_is_decided_in_this_method": false, "net_moment_μB_per_formula_unit": 1.0, "dimensions_of_bonding": 3, "is_polar": false, "nearest_neighbours_Å": {"Cu–F": 1.88, "Li–F": 2.01, "Ag–F": 2.28}, "neighbours": {"Li1 and Li2": "6 F at 2.01 to 2.08 Å [LiF₆ octahedron, angles 85 to 95°]", "Ag1 and Ag2": "6 F (2 at 2.28 to 2.29 and 4 at 2.59 to 2.66 Å, the nearest two 180° apart) and 4 Ag at 2.94 to 3.00 Å", "Cu": "6 F (2 at 1.88 and 4 at 2.08 Å) [CuF₆ octahedron, uneven bonds, angles 85 to 95°]", "F1": "3 Li (2 at 2.01 and 1 at 2.02 Å) and 3 Ag (1 at 2.29 and 2 at 2.66 Å)", "F2": "1 Cu at 1.88 Å, 2 Li at 2.08 Å and 2 Ag at 2.59 Å", "F3": "2 Li at 2.01 and 2.03 Å, 1 Cu at 2.08 Å and 2 Ag at 2.28 and 2.63 Å"}, "shortest_distances_of_other_pairs_Å": {"Li–Li": 2.94, "Li–Cu": 2.94, "Li–Ag": 3.32, "Ag–Cu": 3.32}, "lowest_mixture_of_other_formulas": [{"formula": "Ag2CuF4", "space_group": "P2_1/c", "share_of_atoms": 0.467, "formation_energy_eV_per_atom": -1.491, "structure_is_from": "our own calculations"}, {"formula": "LiF", "space_group": "Fm-3m", "share_of_atoms": 0.4, "formation_energy_eV_per_atom": -3.182, "structure_is_from": "the Materials Project"}, {"formula": "AgF", "space_group": "P6_3/mmc", "share_of_atoms": 0.133, "formation_energy_eV_per_atom": -1.169, "structure_is_from": "our own calculations"}], "energy_above_that_mixture_meV_per_atom": 39}, "notes_on_the_results": {"notes": ["DFT reaches this structure both by itself and after a learned potential has taken the relaxation's first steps. No distortion of lower symmetry was looked for, except any that an order of spins or orbitals brings, so the crystal may be unstable against one.", "Another state ties with parallel spins, which are shown by convention.", "The lowest orders that were compared lie within 1 meV per magnetic atom of each other, so in this method the crystal would order only below about 10 K, if at all, unless other pairs of spins couple more strongly.", "Through its 6 F, each Li shares edges with 4 Li, 4 Ag and 2 Cu, and corners with 6 Ag. Through its 6 F, each Ag shares edges with 4 Li, 4 Ag and 2 Cu, and corners with 6 Li. Through its 6 F, Cu shares edges with 6 Li and 6 Ag.", "The AgF in the mixture lies 20 meV per atom below a measured form, which is in space group Fm-3m (COD 9008598).", "The magnetic order is undecided, since the lowest states are too close to rank with confidence.", "Occupations of the d shells' natural orbitals, out of 1 for each spin, with U = 3 eV on Cu: Cu, majority 1.00 × 4, 0.99 and minority 1.00 × 4, 0.21.", "The electrons with a U may settle in several states, and this is the lowest that a search found in this cell.", "The band gap is direct, at Γ. Both edges of the gap belong to the minority spin."]}, "run_times": {"relaxation_and_ground_state": ["The learned potential PET-MAD, first guess at the structure, which DFT may not use (15 atoms): 16 s on 4 vCPUs (Intel Xeon).", "r²SCAN+U single point, 10 runs: from 9 s (15 atoms, 36 k-points, light settings) to 26 s (30 atoms, 18 k-points, spin-polarised, light settings) on 4 vCPUs, summing to 2.7 min.", "r²SCAN+U single point, 7 runs (spin-polarised): from 15 s (30 atoms, 24 k-points, light settings) to 48 s (30 atoms, 120 k-points) on 16 vCPUs (Intel Xeon), summing to 2.5 min.", "r²SCAN+U search for the lowest filling of the orbitals, 3 runs (15 atoms, 16 k-points, spin-polarised, light settings): 14 to 17 s each on 4 vCPUs (Intel Xeon), summing to 47 s.", "r²SCAN+U relaxation, 3 runs (15 atoms, spin-polarised): from 13 s (36 k-points, 6 steps) to 24 s (60 k-points, 9 steps) on 16 vCPUs (Intel Xeon), summing to 58 s.", "r²SCAN+U single point with band energies, 2 runs (15 atoms, 240 k-points, spin-polarised): 20 s (bands at 5 k-points) and 52 s (bands at 116 k-points) on 16 vCPUs (Intel Xeon).", "Together these used 90 vCPU-minutes."]}}